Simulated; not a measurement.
{"formula": "MnSc2TiO6", "space_group": "P2_1/c", "property": "lattice thermal conductivity", "of": {"temperature_K": 300}, "method": {"name": "harmonic phonons by finite displacements in r²SCAN+U", "program": "Our DFT code for the forces and phonopy 4.13 for the interpolation, with our own scripts for the force constants and sums", "known_error": "In our tests of r²SCAN, 11 of 136 crystals with a measured structure had an imaginary mode, and in 7 crystals whose lowest mode was at 20i to 73i cm⁻¹, VASP's lay within 9 cm⁻¹ of it."}, "notes": ["Wavevectors q are in the reciprocal axes of the conventional cell.", "The remaining notes are on the crystal's structure and ground state.", "In our tests on oxides of divalent Mn or Ni, the gap in r²SCAN with a U was mostly too narrow, by up to 1.8 eV.", "r²SCAN+U can choose the wrong magnetic order, or give one to a crystal that really has none."], "caution": "Some of these results are doubtful; see the notes after them.", "values": {"conductivity_W_per_m_K": null}, "structure": {"cell": {"a": 5.129, "b": 5.426, "c": 9.223, "beta": 122.31}, "sites": [["Mn", "2a", 0, 0, 0], ["Sc", "4e", 0.2103, 0.0557, 0.7287], ["Ti", "2d", 0.5, 0, 0.5], ["O", "4e", 0.1364, 0.1745, 0.4507], ["O", "4e", 0.2236, 0.7068, 0.3977], ["O", "4e", 0.4213, 0.0921, 0.2724]], "relaxed_in": "r²SCAN+U (U = 1.7 eV on Mn and 1.4 eV on Ti)", "starting_structure": "a calculated one from the Open Quantum Materials Database"}, "ground_state": {"method": "r²SCAN+U", "program": "our DFT code", "energy_above_hull_meV_per_atom": 74, "magnetic_order": "antiferromagnetic"}, "notes_on_the_results": {"notes": ["No conductivity was calculated, since the Boltzmann equation needs every phonon to be real.", "There are imaginary modes at 4 of the 8 wavevectors that were calculated. The lowest calculated mode is 78i cm⁻¹ at q = (1/2, 0, 0). It has 51% of its kinetic energy on O, 37% on Sc and 12% on Mn. O moves furthest. So the crystal would distort at 0 K, unless zero-point motion prevents it. Heat can make such a structure stable, which harmonic phonons can't show."]}, "run_times": {"this_property": ["Our DFT code, r²SCAN+U single point, 146 runs (spin-polarised): from 46 s (40 atoms, 64 k-points) to 5.7 min (80 atoms, 32 k-points) on 16 vCPUs, summing to 6.0 h.", "Our DFT code, PBEsol+U single point (40 atoms, 24 k-points, spin-polarised): 25 s on 4 vCPUs (Intel Xeon).", "Our DFT code, PBEsol+U single point (40 atoms, 96 k-points, spin-polarised): 39 s on 16 vCPUs (Intel Xeon).", "Our DFT code, PBEsol+U relaxation (40 atoms, 24 k-points, spin-polarised, 7 steps): 18 s on 16 vCPUs (AMD EPYC).", "Our DFT code, PBEsol+U single point with band energies, 3 runs (40 atoms, 96 k-points, spin-polarised): from 31 s (bands at 20 k-points) to 42 s (bands at 73 k-points) on 16 vCPUs (Intel Xeon), summing to 1.8 min.", "Our DFT code, PBEsol+U DFPT permittivity and Born charges with their ground state (40 atoms, 36 k-points, further k-points of its own for the field's response, spin-polarised): 6.4 min on 16 vCPUs (Intel Xeon).", "phonopy, phonon spectrum and thermal properties from given force constants (20 atoms): 6 s on 4 vCPUs (AMD EPYC).", "phonopy, phonon density of states from given force constants (20 atoms): 3 s on 4 vCPUs (AMD EPYC).", "Together these used 98 vCPU-hours."]}}